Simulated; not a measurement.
{"formula": "PtTe2", "space_group": "P-3m1", "property": "dilute substitutional solute", "of": {"solute": "Mn"}, "method": {"name": "r²SCAN+rVV10 supercell, relaxed in a fixed cell and corrected for its strain", "program": "dft", "known_error": "In pure non-magnetic metals, plain r²SCAN missed 22 measured heats of solution by 0.13 eV on average and up to 0.5, 32 changes of volume by 0.6 Å³ and up to 3.8, with transition metals' the worst, and 18 bindings with a vacancy by 0.07 eV and up to 0.2, and all three heats at saturation were 0.3 to 0.7 eV too high; no compound was checked."}, "notes": ["One atom of Mn took the place of one of Pt or Te in a supercell of 54 atoms that repeats every 12.1 Å, and the atoms were relaxed in the fixed cell. Each of two unlike sites was calculated.", "The values leave out spin–orbit coupling."], "structure": {"cell": {"a": 4.041, "c": 5.301}, "sites": [["Pt", "1a", 0, 0, 0], ["Te", "2d", "1/3", "2/3", 0.2569]], "relaxed_in": "r²SCAN+rVV10", "starting_structure": "a measured one from the Crystallography Open Database"}, "values": {"replaces": "Pt", "heat_of_solution_from_its_element_eV": -1.07, "chemical_potential_of_the_replaced_atom_for_that_heat_from_its_element_eV": -1.28, "heat_of_solution_at_saturation_eV": 0.14, "change_of_volume_Å3_per_solute_atom": 3.0, "solute_moment_μB": 3.9}, "ground_state": {"method": "r²SCAN+rVV10", "program": "dft", "energy_above_hull_meV_per_atom": 0, "magnetic_order": "none"}, "notes_on_the_results": {"notes": ["Its heat of solution on Pt is −1.07 eV, counted from antiferromagnetic δ-Mn (space group Im-3m, lower in r²SCAN+rVV10 than its usual form), so dissolving it gives off heat. That is for the growth of the host that favours the solute most, with a chemical potential, counted from the element at 0 K, of −1.28 eV for Pt, in equilibrium with elemental Te. The heat would be 0.00 eV on Te, in the growth that favours each. So those differences needn't be site preferences. The Mn prefers the site of Pt to that of Te by 1.56 eV where the host is grown poorest in Pt, and the site of Pt to that of Te by 0.10 eV where it is poorest in Te. At saturation the heat on Pt is 0.14 eV, with chemical potentials, counted from the elements at 0 K, of −1.21 eV for Mn and −1.28 eV for Pt, in equilibrium with solid MnTe₂ from the Materials Project. The higher the heat at saturation, the less dissolves.", "With the Mn on Pt, relaxing moves the nearest atoms: 6 Te by 0.05 Å outwards. The Mn stays on the site, and as nearest neighbours has 6 Te at 2.75 Å. By the cell's stress and the host's bulk modulus, each atom of Mn would swell the crystal by 3.0 Å³, or 12% of a mean atom's volume. The Mn has a moment of 3.92 μB. A real solute's may fluctuate or be screened, which this calculation can't show, and its size and heat depend on it. The cell has a net moment of 3.95 μB, along the solute's.", "On Te the Mn would change the volume by −5.5 Å³, has a moment of 4.30 μB, and has 3 Pt at 2.68 Å.", "No site between the atoms was calculated. Each cell was relaxed again after the Mn had been pushed 0.3 Å off its place, so that no symmetry could hold it. That gained no more than 0.02 eV. A lower form may still have been missed. Zero-point motion and the entropy of vibrations are left out."]}, "run_times": {"this_property": ["Choice of a supercell: 4 s on 16 vCPUs (AMD EPYC).", "r²SCAN+rVV10 single point, 3 runs (3 atoms, 2,250 k-points): 11 to 14 s each on 4 vCPUs (AMD EPYC), summing to 38 s.", "r²SCAN+rVV10 single point, 4 runs (54 atoms, spin-polarised): from 45 s (16 k-points) to 5.0 min (5×5×5 k-mesh) on 16 vCPUs (AMD EPYC), summing to 10 min.", "r²SCAN+rVV10 relaxation in a fixed cell, 8 runs (54 atoms, 16 k-points): from 23 s (4 steps) to 4.2 min (spin-polarised, 6 steps) on 16 vCPUs (AMD EPYC), summing to 15 min.", "Together these used 6.7 vCPU-hours.", "Its runs, timed or not, include those on the perfect crystal, but not any shared ones behind its elements' energies and its competing phases."]}}